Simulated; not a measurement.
{"formula": "KRh2SbAs", "space_group": "I4mm", "property": "optical response and colour of a metal", "method": {"name": "r²SCAN", "program": "dft", "known_error": "In our tests on 21 metals, its reflectance near 633 nm missed the measured one by 4 percentage points in the median, but by 19 to 28 in copper, TiN and AuAl₂, and in an earlier test by 38 in VN."}, "notes": ["The spectrum is that of independent particles, without local fields or spin–orbit coupling. The free electrons' damping isn't calculated, but taken as 0.1 eV. The transitions between bands are smeared by 0.1 eV, and their lifetimes, which would smooth peaks and dips, are left out.", "A reflectance is a flat surface's at normal incidence, and the colour is that of its mirror reflection in daylight. They and ε are means over polarisations. The film is free-standing and has that mean ε, and the sunlight is AM1.5G. The sphere is far smaller than the wavelength, and a value for a range is a mean over photon energy. The dip is the lowest clear local minimum from 390 to 750 nm, and its place is only rough.", "The lowest plasmon is taken as the first energy at which ε₁ rises through zero with an ε₂ under 2, or under 5 if that zero is sharp. The strongest peak of energy loss can lie far higher. Over 8 eV ε₁ often grazes zero, so the plasmon can be many eV wide, and another zero could have counted. Its energy hasn't been tested against measurement."], "structure": {"cell": {"a": 4.074, "c": 14.08}, "sites": [["K", "2a", 0, 0, 0], ["Rh", "4b", 0, 0.5, 0.2271], ["Sb", "2a", 0, 0, 0.3414], ["As", "2a", 0, 0, 0.6356]], "relaxed_in": "r²SCAN", "starting_structure": "a calculated one from the Open Quantum Materials Database"}, "values": {"unscreened_plasma_energy_of_free_electrons_eV": 3.2, "least_unscreened_plasma_energy_over_polarisations_eV": 1.39, "polarisation_of_plasmon_and_onset": "across c", "lowest_plasmon_eV": 12.2, "interband_onset_eV": null, "reflectance_percent": {"450 nm": 42, "550 nm": 46, "633 nm": 39, "650 nm": 38}, "permittivity_at_633_nm": {"ε1": 11, "ε2": 11}, "dip_in_reflectance": {"wavelength_nm": 400, "reflectance_percent": 35}, "interband_ε2": {"0.5 eV": 9.5, "0.75 eV": 9.8, "1 eV": 8.7, "1.25 eV": 10, "1.5 eV": 8.7, "2 eV": 12, "3 eV": 8.5, "5 eV": 5.3}, "colour_CIELAB": {"L*": 73, "a*": -8, "b*": 2, "C*": 9}, "sunlight_absorbed_by_an_opaque_piece_percent": 58, "daylight_through_a_10_nm_film_percent": 27, "width_of_hyperbolic_range_eV": 0.0, "absorption_of_a_small_sphere_in_water_um2_per_um3": {"400 to 700 nm": 15, "700 to 1350 nm": 7.1}, "mean_interband_ε2_from_800_to_2500_nm": 9.5}, "ground_state": {"method": "r²SCAN", "program": "dft", "energy_above_hull_meV_per_atom": 0, "magnetic_order": "none"}, "notes_on_the_results": {"notes": ["The free electrons' plasma energy is 3.20 eV (3.8 across c and 1.4 along c). The plasmon is given for light polarised across c, where the crystal conducts best. That polarisation's ε₁ first rises through zero at 1.04 eV, but with an ε₂ of 13 that is too damped to count as a plasmon. The lowest zero that is sharp, or has little loss, is the plasmon at 12.20 eV.", "Up to 8 eV, the mean ε₂ of the transitions between bands has a local peak of 20 at 2.4 eV. For light polarised across c, the ε₂ of the transitions between bands is already over 1 at 0.3 eV, the lowest energy that is looked at, so no onset is given. A clear window, in which it stays under 1 just above the plasmon, is looked for only where the plasmon lies under 5 eV.", "At 633 nm, depending on the polarisation, it reflects 40% across c and 37% along c, a contrast of 3 points.", "Between 0.5 and 5 eV, a small sphere of it in water absorbs with its most prominent peak at 4.74 eV, where its cross-section for each volume is 90 μm² per μm³ and ε is −2.3 + 3.8i for the polarisation that absorbs most. The sphere's plasmon needs ε₁ near −3.5 and a small ε₂.", "From 3.27 eV to 5.75 eV, ε₁ is negative for one polarisation and positive for another, and that is the widest of several such stretches. But to count as hyperbolic it has to be larger in size than ε₂ in both, and no such range is 0.05 eV wide. Within that stretch it comes nearest at 4.61 eV, where ε is −3.0 + 4.7i across c and 6.2 + 9.5i along c."]}, "run_times": {"this_property": ["r²SCAN single point with independent-particle optics (5 atoms, 512 k-points, 82 bands, k·p interpolation between the k-points): 38 s on 4 vCPUs (AMD EPYC)."]}}